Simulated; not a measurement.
{"formula": "Hf2ON2", "space_group": "P1", "property": "relaxed structure and formation energy", "method": {"name": "r²SCAN", "program": "dft", "known_error": "On compounds other than oxides and halides in our tests, it missed measured formation enthalpies by 0.06 eV per atom and volumes by 1.6% on average. Its competing phases and elements may have used any of our builds. Put on one zero, their energies agreed within 0.13 meV per atom in nine of ten, but about one magnetic run in fifty ended in another state."}, "notes": ["A learned potential took the relaxation's first steps, and DFT finished it. No distortion of lower symmetry was looked for, except any that an order of spins or orbitals brings, so the crystal may be unstable against one.", "The values with spin–orbit coupling rest on a further run, with no atom moved. All the others leave it out.", "The hull is built from a list of measured and predicted phases of these elements, in the same method. Most of those were relaxed by a learned potential and then loosely by DFT, which in a few left the potential's cell as it was.", "In our tests the cohesive energies of 22 transition metals missed by 0.4 eV per atom on average, and a compound carries its elements' errors in proportion.", "A label such as Hf1 counts that element's sites, in the structure's order.", "The formation energy is relative to hcp Hf, O₂ molecules and N₂ molecules.", "The gap in r²SCAN is typically 20 to 30% too narrow, by our tests."], "values": {"formation_energy_eV_per_atom": -2.464, "energy_above_hull_meV_per_atom": 6, "cohesive_energy_eV_per_atom": 7.49, "band_gap_eV": 2.43, "gap_is_direct": false, "least_direct_gap_eV": 2.45, "density_g_per_cm3": 10.49, "volume_Å3_per_atom": 12.7, "magnetic_order": "none", "formation_energy_with_spin_orbit_eV_per_atom": -2.46, "band_gap_with_spin_orbit_eV": 2.42, "least_direct_gap_with_spin_orbit_eV": 2.45, "dimensions_of_bonding": 3, "is_polar": true, "nearest_neighbours_Å": {"Hf–N": 2.06, "Hf–O": 2.09}, "neighbours": {"Hf1, Hf15 and Hf16": "4 N at 2.06 to 2.18 Å and 2 O at 2.22 to 2.37 Å", "Hf2 and Hf5": "2 O at 2.12 to 2.19 Å and 4 N at 2.12 to 2.22 Å", "Hf3, Hf7 and Hf10": "3 N at 2.09 to 2.21 Å and 3 O at 2.09 to 2.21 Å", "Hf4, Hf6, Hf9, Hf11 and Hf14": "5 N at 2.09 to 2.26 Å and 1 O at 2.19 to 2.35 Å", "Hf8 and Hf12": "4 N at 2.09 to 2.29 Å and 2 O at 2.18 to 2.26 Å", "Hf13": "2 N at 2.06 and 2.08 Å and 4 O at 2.12 to 2.21 Å [HfN₂O₄ octahedron, angles 77 to 104°]", "O1, O4, O5, O6, O7 and O8": "4 Hf at 2.09 to 2.37 Å", "O2 and O3": "4 Hf at 2.13 to 2.26 Å", "N1, N2, N3, N5, N6, N7, N8, N9, N10, N11, N13, N14, N15 and N16": "4 Hf at 2.06 to 2.26 Å", "N4": "4 Hf at 2.07 to 2.16 Å", "N12": "4 Hf at 2.08 to 2.29 Å"}, "shortest_distances_of_other_pairs_Å": {"Hf–Hf": 3.2}, "lowest_mixture_of_other_formulas": [{"formula": "Hf3O3N2", "space_group": "Cmc2_1", "share_of_atoms": 0.533, "formation_energy_eV_per_atom": -2.988, "structure_is_from": "our own calculations"}, {"formula": "Hf3N4", "space_group": "Pnma", "share_of_atoms": 0.467, "formation_energy_eV_per_atom": -1.873, "structure_is_from": "the Materials Project"}], "energy_above_that_mixture_meV_per_atom": 4}, "structure": {"cell": {"a": 8.648, "b": 8.719, "c": 8.723, "alpha": 109.67, "beta": 109.34, "gamma": 109.16}, "sites": [["Hf", "1a", 0, 0, 0], ["Hf", "1a", 0.0036, 0.4926, 0.4934], ["Hf", "1a", 0.0453, 0.8107, 0.2752], ["Hf", "1a", 0.2196, 0.5304, 0.2358], ["Hf", "1a", 0.2508, 0.2789, 0.5267], ["Hf", "1a", 0.2638, 0.782, 0.0274], ["Hf", "1a", 0.287, 0.0276, 0.8187], ["Hf", "1a", 0.473, 0.7425, 0.7872], ["Hf", "1a", 0.501, 0.5612, 0.0621], ["Hf", "1a", 0.5054, 0.0686, 0.5602], ["Hf", "1a", 0.5264, 0.3037, 0.2648], ["Hf", "1a", 0.7066, 0.5175, 0.7383], ["Hf", "1a", 0.7421, 0.7697, 0.5284], ["Hf", "1a", 0.7608, 0.2899, 0.0383], ["Hf", "1a", 0.795, 0.039, 0.3136], ["Hf", "1a", 0.9746, 0.2557, 0.7873], ["O", "1a", 0.0252, 0.0145, 0.7417], ["O", "1a", 0.2437, 0.0422, 0.5649], ["O", "1a", 0.2606, 0.5099, 0.4887], ["O", "1a", 0.5204, 0.0035, 0.7819], ["O", "1a", 0.708, 0.0009, 0.518], ["O", "1a", 0.7923, 0.7717, 0.2991], ["O", "1a", 0.8021, 0.5565, 0.5411], ["O", "1a", 0.9759, 0.7258, 0.9943], ["N", "1a", 0.0134, 0.0451, 0.2553], ["N", "1a", 0.0265, 0.2902, 0.5736], ["N", "1a", 0.2083, 0.7437, 0.7521], ["N", "1a", 0.2214, 0.5085, 0.9835], ["N", "1a", 0.2778, 0.0482, 0.0671], ["N", "1a", 0.3012, 0.8195, 0.3025], ["N", "1a", 0.4808, 0.2655, 0.4814], ["N", "1a", 0.4849, 0.5454, 0.3077], ["N", "1a", 0.4886, 0.5043, 0.7964], ["N", "1a", 0.5097, 0.3086, 0.009], ["N", "1a", 0.5306, 0.8259, 0.0635], ["N", "1a", 0.7212, 0.7935, 0.7653], ["N", "1a", 0.7399, 0.2341, 0.2552], ["N", "1a", 0.7669, 0.3239, 0.7995], ["N", "1a", 0.979, 0.5544, 0.2681], ["N", "1a", 0.9951, 0.2444, 0.0391]], "relaxed_in": "r²SCAN", "before_relaxation": {"source": "a calculated one from the Materials Project", "space_group": "P1", "cell": {"a": 8.617, "b": 8.688, "c": 8.692, "alpha": 109.66, "beta": 109.34, "gamma": 109.16}, "sites": [["Hf", "1a", 0, 0, 0], ["Hf", "1a", 0.0035, 0.4927, 0.4934], ["Hf", "1a", 0.0455, 0.8117, 0.2758], ["Hf", "1a", 0.2194, 0.5308, 0.2362], ["Hf", "1a", 0.2511, 0.2794, 0.5273], ["Hf", "1a", 0.2635, 0.7824, 0.0278], ["Hf", "1a", 0.2872, 0.0281, 0.8192], ["Hf", "1a", 0.4725, 0.7428, 0.7872], ["Hf", "1a", 0.5011, 0.5621, 0.0627], ["Hf", "1a", 0.5055, 0.0692, 0.561], ["Hf", "1a", 0.5269, 0.3046, 0.2655], ["Hf", "1a", 0.7067, 0.5183, 0.7386], ["Hf", "1a", 0.7427, 0.7704, 0.5287], ["Hf", "1a", 0.7606, 0.2902, 0.0385], ["Hf", "1a", 0.7951, 0.0393, 0.3143], ["Hf", "1a", 0.9744, 0.2557, 0.7877], ["O", "1a", 0.0253, 0.0147, 0.7426], ["O", "1a", 0.2441, 0.0429, 0.5656], ["O", "1a", 0.2603, 0.51, 0.489], ["O", "1a", 0.5204, 0.004, 0.7827], ["O", "1a", 0.7083, 0.0015, 0.5191], ["O", "1a", 0.7928, 0.7729, 0.2999], ["O", "1a", 0.8019, 0.5566, 0.5409], ["O", "1a", 0.9759, 0.7267, 0.9945], ["N", "1a", 0.0138, 0.0457, 0.2559], ["N", "1a", 0.0265, 0.2904, 0.5741], ["N", "1a", 0.2081, 0.744, 0.7524], ["N", "1a", 0.2212, 0.509, 0.984], ["N", "1a", 0.2781, 0.0487, 0.0675], ["N", "1a", 0.3012, 0.8203, 0.3029], ["N", "1a", 0.4809, 0.2662, 0.4818], ["N", "1a", 0.4851, 0.5463, 0.3081], ["N", "1a", 0.4885, 0.5049, 0.7969], ["N", "1a", 0.5099, 0.3093, 0.0096], ["N", "1a", 0.5307, 0.8264, 0.0641], ["N", "1a", 0.7209, 0.7935, 0.7652], ["N", "1a", 0.7403, 0.2347, 0.2558], ["N", "1a", 0.7666, 0.3242, 0.7999], ["N", "1a", 0.9792, 0.555, 0.2685], ["N", "1a", 0.9948, 0.2447, 0.0394]]}}, "notes_on_the_results": {"notes": ["Through its 1 to 4 O and 2 to 5 N, each Hf shares edges with 6 Hf, and corners with 6 Hf (Hf–N/O–Hf 121 to 131°).", "The crystal lies 6 meV per atom above another structure of this formula, one from the Materials Project in space group P1 too but with its atoms arranged differently. That structure has a formation energy of −2.470 eV per atom and 12.7 Å³ per atom, and is listed with 40 atoms in its primitive cell. On its own mesh of k-points, that structure's gap is 2.4 eV in r²SCAN.", "No moments survive from a start with parallel spins.", "The band gap is indirect, from a point near k = (0.5, 0.39, −0.46) to Γ. The least direct gap lies at Γ. Here k is in the reciprocal axes of the conventional cell."]}, "run_times": {"relaxation_and_ground_state": ["The learned potential PET-MAD, first guess at the structure, which DFT may not use (40 atoms): 14 s on 4 vCPUs (Intel Xeon).", "r²SCAN single point, 3 runs (40 atoms): from 17 s (18 k-points) to 2.4 min (96 k-points) on 16 vCPUs, summing to 3.3 min.", "r²SCAN relaxation (40 atoms, 3×3×3 k-mesh, 6 steps): 75 s on 16 vCPUs (Intel Xeon).", "r²SCAN single point with band energies, 3 runs (40 atoms, 3×3×3 k-mesh): from 44 s (bands at 30 k-points) to 3.0 min (bands at 120 k-points) on 16 vCPUs (Intel Xeon), summing to 4.8 min.", "r²SCAN+SOC single point with band energies (40 atoms, 18 k-points, bands at 14 k-points): 2.6 min on 16 vCPUs (Intel Xeon).", "Together these used 3.2 vCPU-hours."]}}